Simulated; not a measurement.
{"formula": "ScNi6Ge6", "space_group": "Immm", "property": "relaxed structure and formation energy", "method": {"name": "r²SCAN", "program": "dft", "known_error": "On alloys and other crystals with few anions or none in our tests, it missed measured formation enthalpies by 0.05 eV per atom and volumes by 1.5% on average. Its competing phases and elements may have used any of our builds. Put on one zero, their energies agreed within 0.13 meV per atom in nine of ten, but about one magnetic run in fifty ended in another state."}, "notes": ["A learned potential took the relaxation's first steps, and DFT finished it. No distortion of lower symmetry was looked for, except any that an order of spins or orbitals brings, so the crystal may be unstable against one.", "The hull is built from a list of measured and predicted phases of these elements, in the same method. Most of those were relaxed by a learned potential and then loosely by DFT, which in a few left the potential's cell as it was.", "In our tests the cohesive energies of 22 transition metals missed by 0.4 eV per atom on average, and a compound carries its elements' errors in proportion.", "The states at the Fermi level are averaged over about 0.1 eV.", "A label such as Ni1 counts that element's sites, in the structure's order.", "The formation energy is relative to hcp Sc (ferromagnetic in r²SCAN, unlike the real metal; the moments lower that metal by about 40 meV per Sc atom), ferromagnetic fcc Ni and diamond Ge."], "values": {"formation_energy_eV_per_atom": -0.366, "energy_above_hull_meV_per_atom": 39, "cohesive_energy_eV_per_atom": 4.61, "band_gap_eV": 0.0, "states_at_fermi_level_per_eV_per_atom": 0.3, "unenhanced_sommerfeld_coefficient_mJ_per_K2_per_mol_of_atoms": 0.7, "density_g_per_cm3": 8.04, "volume_Å3_per_atom": 13.23, "magnetic_order": "none", "dimensions_of_bonding": 3, "is_polar": false, "nearest_neighbours_Å": {"Ni–Ge": 2.39, "Ge–Ge": 2.45, "Sc–Ge": 2.64}, "neighbours": {"Sc": "8 Ge (2 at 2.64, 2 at 2.89 and 4 at 2.91 Å) and 12 Ni (8 at 3.18 and 4 at 3.23 Å)", "Ni1": "6 Ge (2 at 2.39, 2 at 2.44 and 2 at 2.62 Å), 4 Ni at 2.53 Å and 2 Sc at 3.23 Å [distorted icosahedron]", "Ni2": "6 Ge (2 at 2.42, 2 at 2.44 and 2 at 2.63 Å), 4 Ni (2 at 2.53 and 2 at 2.54 Å) and 2 Sc at 3.18 Å [distorted icosahedron]", "Ge1": "1 Ge at 2.45 Å, 6 Ni (2 at 2.62 and 4 at 2.63 Å) and 1 Sc at 2.64 Å", "Ge2": "6 Ni (2 at 2.39 and 4 at 2.42 Å) and 1 Sc at 2.89 Å", "Ge3": "6 Ni at 2.44 Å, 1 Ge at 2.85 Å and 2 Sc at 2.91 Å"}, "lowest_mixture_of_other_formulas": [{"formula": "NiGe", "space_group": "Pnma", "share_of_atoms": 0.718, "formation_energy_eV_per_atom": -0.263, "structure_is_from": "the Materials Project"}, {"formula": "Sc3Ni4Ge4", "space_group": "Immm", "share_of_atoms": 0.282, "formation_energy_eV_per_atom": -0.764, "structure_is_from": "the Materials Project"}], "energy_above_that_mixture_meV_per_atom": 39}, "measured": ["Measured on ScNi6Ge6 (P6/mmm): density 7.72 g/cm³.", "Measured on ScNi6Ge6 (P6/mmm): volume 13.41 Å³/atom (diffraction)."], "structure": {"cell": {"a": 5.083, "b": 7.737, "c": 8.745}, "sites": [["Sc", "2a", 0, 0, 0], ["Ni", "4h", 0, 0.2432, 0.5], ["Ni", "8k", 0.25, 0.25, 0.25], ["Ge", "4g", 0, 0.3415, 0], ["Ge", "4i", 0, 0, 0.331], ["Ge", "4j", 0.5, 0, 0.1628]], "relaxed_in": "r²SCAN", "before_relaxation": {"source": "a calculated one from the Alexandria database", "space_group": "Immm", "cell": {"a": 5.125, "b": 7.838, "c": 8.834}, "sites": [["Sc", "2a", 0, 0, 0], ["Ni", "4h", 0, 0.2453, 0.5], ["Ni", "8k", 0.25, 0.25, 0.25], ["Ge", "4g", 0, 0.3413, 0], ["Ge", "4i", 0, 0, 0.3323], ["Ge", "4j", 0.5, 0, 0.164]]}}, "notes_on_the_results": {"notes": ["Another structure of this formula, a measured one (COD 1535635) in space group P6/mmm, lies 2 meV per atom above the crystal, which counts as a tie, and has nearly the same volume.", "No lower state came from starting with parallel spins."]}, "run_times": {"relaxation_and_ground_state": ["The learned potential PET-OMat, first guess at the structure, which DFT may not use (13 atoms): 17 s on 4 vCPUs (Intel Xeon).", "r²SCAN single point, 4 runs (13 atoms): from 17 s (180 k-points, light settings) to 35 s (72 k-points, spin-polarised) on 4 vCPUs (Intel Xeon), summing to 1.9 min.", "r²SCAN single point (13 atoms, 576 k-points): 17 s on 16 vCPUs (Intel Xeon).", "r²SCAN relaxation (13 atoms, 256 k-points, 5 steps): 11 s on 16 vCPUs (Intel Xeon).", "r²SCAN single point with band energies (13 atoms, 288 k-points, bands at 228 k-points): 22 s on 16 vCPUs (Intel Xeon).", "Together these used 22 vCPU-minutes."]}}